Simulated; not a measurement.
{"subject": "Diffusion of Sn along the coincidence interface of Ru(0001) with Ta-terminated WC-type TaN(0001)", "series": ["Solutes and the host's own atoms diffusing along the coincidence interface of Ru(0001) with Ta-terminated WC-type TaN(0001), in which the moving element changes", "Diffusion of Sn along interfaces of Ru (hcp), in which the liner or cap changes"], "method": "Plane-wave PAW r²SCAN, at a cutoff of 510 eV, with no spin–orbit coupling, zero-point energy, tunnelling or entropy. The periodic cell has 187 sites and one defect, 10.8 Å from its images. Its size is fixed, as are the atoms at its second interface, 13.0 Å away through the Ru and 10.9 Å on the other side. The perfect crystal's cell has 96 sites, and meshes that are about as dense. A learned potential proposed the defect's forms and the hops between them, some of several atoms at once, from 4.5 Å into the Ru, where heights are negative, to 1.0 Å beyond the interface. The guest wasn't tried on the sites of the TaN or inside that, where it may lie lower. An optimiser of ours then relaxed on r²SCAN's forces the forms that might be lowest, and the forms and saddles of the lowest routes, aiming at 0.03 eV/Å, on 4 k-points and with a Gaussian smearing of 0.25 eV. Those runs had no spin. It passed by those of the host's hops that the potential, corrected by the case's DFT results, put about 0.3 eV or more under their route's top. Hops in which atoms pass from site to site in a ring round the cell were left out. Each relaxed hop was traced from end to end, in steps that move no atom by more than about 1 Å, so a short one may have no points but its ends and its top. No frequencies were calculated. Each energy is a single point on 25 k-points, with a search for lower electronic states, extrapolated from a smearing of 0.15 eV. There the program solves a few k-points and interpolates to the rest, and the search's trials take a coarser mesh. The other methods are such single points on r²SCAN's deciding structures, on 25 k-points, scaled to their own volume of Ru: PBEsol (480 eV, lengths × 0.9954) and RPBE (480 eV, lengths × 1.0116). Lengths, charges and moments are r²SCAN's. A route is a chain of hops that carries Sn on without end, at least partly along the named direction, and its migration barrier is its highest point over that defect's lowest form. A guest and its vacancy or extra atom travel together, within about half the cell's width, so routes on which they part are left out. Each activation energy counts from the lowest state in its own cell, so where the interface binds the mover it can have a higher one than the crystal and still carry more. An activation energy adds the cost of forming that defect from the lowest state of Sn in the same cell, with the host's atoms taken from or given to the perfect crystal.", "known_errors": "In random cases without a gap, a second search, twice as hard and on another potential, changed the easiest direction's value by 0.03 eV on average (2% of the mean value), and by over 0.1 eV in 4 of 32, and the other direction's by 0.02 eV on average (1% of the mean value), and by over 0.1 eV in 3 of 32. In tests, mostly of metals' grain boundaries, a new search in a cell of about twice the area changed the easiest direction's value by 0.15 eV on average (8% of the mean value), and by over 0.1 eV in 7 of 12, and the other direction's by 0.13 eV on average (6% of the mean value), and by over 0.1 eV in 3 of 11. One ordered boundary or interface at 0 K isn't a real one, which is more disordered and has many routes.", "lab_check": "This sort missed its lab check, of activation energies along wires' interfaces. Differences between liners or caps were off by 0.39 eV, or 128% of their measured size. Real liners and caps are often amorphous, and ours are crystals.", "clean_interface": {"method": "r²SCAN", "surface_cells_of_wire_and_partner": [16, 13], "angle_between_their_shortest_lattice_vectors_deg": 13.9, "wire_strain_percent": 0, "partner_principal_strains_percent": [2.2, 2.2], "wire_thickness_A": 13.0, "partner_thickness_A": 10.9, "wire_atoms_in_a_full_layer": 16, "wire_atoms_added_at_the_interface": 0, "wires_outer_layers": [{"atoms": 16, "spacing_from_the_partners_first_layer_A": 2.29}], "pairs_across_the_interface": {"Ru-N": {"shortest_A": 3.73}, "Ru-Ta": {"shortest_A": 2.5, "within_3.79_A": {"pairs_per_nm2": 53.3, "mean_A": 3.03}}}, "work_of_separation_J_m2": 5.61, "work_of_parting_one_layer_within_the_wire_J_m2": 4.87, "found_by": "learned potentials' searches over translations and the number of the wire's atoms, with the lowest forms relaxed in r²SCAN. The orientation and termination were chosen, and the interface was kept sharp."}, "doubts": ["Some of these results are doubtful; see the notes after them."], "in_the_perfect_crystal": [{"defect": "Sn on a site", "searched": {"PET-MAD": {"starts": 5, "forms": 1}, "r²SCAN": {"forms": 1}}, "forms": [{"form": "A", "Sn": {"neighbours_A": {"Ru": [2.72, 2.72, 2.72, 2.72, 2.72, 2.72, 2.76, 2.76, 2.76, 2.76, 2.76, 2.77]}, "next_atom_beyond_those_A": 3.78, "Voronoi_volume_A3": 14.5, "from_the_nearest_Ru_site_A": 0.0, "Bader_charge_e": 0.64}, "over_the_lowest_form_eV": {"r²SCAN": 0.0}}], "lowest_form_over_the_lowest_state_of_Sn_here_eV": {"r²SCAN": 0.0, "PBEsol": 0.0, "RPBE": 0.0}}, {"defect": "Sn in place of Ru, with one Ru vacancy", "searched": {"PET-MAD": {"starts": 40, "forms": 8, "paths": 30}, "r²SCAN": {"forms": 3, "paths": 3, "further_tops_looked_at": 3}}, "forms": [{"form": "A", "Sn": {"neighbours_A": {"Ru": [2.66, 2.66, 2.69, 2.69, 2.76, 2.76, 2.77, 2.82, 2.82, 2.83, 2.83]}, "next_atom_beyond_those_A": 3.67, "Voronoi_volume_A3": 16.1, "from_the_nearest_Ru_site_A": 0.16, "Bader_charge_e": 0.61}, "emptiest_Ru_site_before_it_was_emptied": {"neighbours_A": {"Ru": [2.64, 2.64, 2.64, 2.64, 2.64, 2.64, 2.7, 2.7, 2.7, 2.7, 2.7, 2.7]}, "next_atom_beyond_those_A": 3.78, "Voronoi_volume_A3": 13.5}, "nearest_atom_to_that_site_now_A": 2.48, "Sn_to_that_A": 2.48, "over_the_lowest_form_eV": {"r²SCAN": 0.0}}, {"form": "B", "Sn": {"neighbours_A": {"Ru": [2.68, 2.68, 2.7, 2.71, 2.71, 2.73, 2.77, 2.77, 2.81, 2.82, 2.9]}, "next_atom_beyond_those_A": 3.67, "Voronoi_volume_A3": 16.0, "from_the_nearest_Ru_site_A": 0.13, "Bader_charge_e": 0.59}, "emptiest_Ru_site_before_it_was_emptied": {"neighbours_A": {"Ru": [2.64, 2.64, 2.64, 2.64, 2.64, 2.64, 2.7, 2.7, 2.7, 2.7, 2.7, 2.7]}, "next_atom_beyond_those_A": 3.78, "Voronoi_volume_A3": 13.5}, "nearest_atom_to_that_site_now_A": 2.57, "Sn_to_that_A": 2.57, "over_the_lowest_form_eV": {"r²SCAN": 0.1}}], "lowest_form_over_the_lowest_state_of_Sn_here_eV": {"r²SCAN": 2.25, "PBEsol": 2.44, "RPBE": 2.1}, "main_hops": [{"hop": 1, "between_forms": ["B", "B"], "atoms_that_move_A": [["Sn", 2.44]], "Sn_at_the_top": {"neighbours_A": {"Ru": [2.46, 2.51, 2.52, 2.59, 2.9, 2.9, 2.91, 2.91]}, "next_atom_beyond_those_A": 3.49, "Voronoi_volume_A3": 17.8, "Bader_charge_e": 0.67}, "top_over_its_two_ends_eV": {"r²SCAN": [0.96, 0.96]}, "top_over_the_lowest_form_eV": {"r²SCAN": 1.06}}, {"hop": 2, "between_forms": ["B", "one that isn't listed"], "atoms_that_move_A": [["Ru", 2.6]], "Ru_at_the_top": {"neighbours_A": {"Ru": [2.38, 2.44, 2.44, 2.54, 2.79, 2.79, 2.84, 2.84]}, "next_atom_beyond_those_A": 3.42, "Voronoi_volume_A3": 16.8, "Bader_charge_e": 0.08}, "top_over_the_lowest_form_eV": {"r²SCAN": 2.52}}, {"hop": 3, "between_forms": ["B", "B"], "atoms_that_move_A": [["Ru", 2.8]], "Ru_at_the_top": {"neighbours_A": {"Ru": [2.35, 2.48, 2.48, 2.79, 2.79, 2.79, 2.79], "Sn": [2.63]}, "next_atom_beyond_those_A": 3.43, "Voronoi_volume_A3": 16.9, "Bader_charge_e": -0.01}, "top_over_its_two_ends_eV": {"r²SCAN": [2.44, 2.44]}, "top_over_the_lowest_form_eV": {"r²SCAN": 2.53}}], "lowest_route_in_any_direction": {"hops_in_a_repeat": 5, "repeat_A": 2.7, "highest_hop": 3, "migration_barrier_eV": {"r²SCAN": 2.53, "PBEsol": 2.62, "RPBE": 2.34}}}, {"defect": "Sn as an interstitial, or on a site beside an interstitial Ru atom", "not_calculated": "The learned potential put this defect's forms, and any routes that it found, over 1 eV above another's."}], "at_the_interface": [{"defect": "Sn on a site", "searched": {"PET-MAD": {"starts": 28, "forms": 12}, "r²SCAN": {"forms": 7}}, "forms": [{"form": "A", "Sn": {"height_A": -1.18, "neighbours_A": {"Ru": [2.65, 2.7, 2.72, 2.76, 2.77, 2.79, 2.82, 2.82, 2.84], "Ta": [2.74, 2.92, 3.26]}, "next_atom_beyond_those_A": 3.66, "Voronoi_volume_A3": 15.6, "from_the_nearest_Ru_site_A": 0.08, "Bader_charge_e": 0.28}, "over_the_lowest_form_eV": {"r²SCAN": 0.0}}, {"form": "B", "Sn": {"height_A": -3.19, "neighbours_A": {"Ru": [2.7, 2.71, 2.73, 2.74, 2.75, 2.75, 2.75, 2.76, 2.76, 2.77, 2.8, 2.81]}, "next_atom_beyond_those_A": 3.73, "Voronoi_volume_A3": 14.7, "from_the_nearest_Ru_site_A": 0.08, "Bader_charge_e": 0.63}, "over_the_lowest_form_eV": {"r²SCAN": 0.01}}], "lowest_form_over_the_lowest_state_of_Sn_here_eV": {"r²SCAN": 0.0, "PBEsol": 0.0, "RPBE": 0.0}}, {"defect": "Sn in place of Ru, with one Ru vacancy", "searched": {"PET-MAD": {"starts": 292, "forms": 266, "paths": 507}, "r²SCAN": {"forms": 14, "paths": 10, "further_tops_looked_at": 5}}, "forms": [{"form": "A", "Sn": {"height_A": -1.18, "neighbours_A": {"Ru": [2.64, 2.7, 2.71, 2.72, 2.74, 2.76, 2.9, 3.02], "Ta": [2.71, 2.94]}, "next_atom_beyond_those_A": 3.42, "Voronoi_volume_A3": 16.8, "from_the_nearest_Ru_site_A": 0.17, "Bader_charge_e": 0.23}, "emptiest_Ru_site_before_it_was_emptied": {"height_A": -1.25, "neighbours_A": {"Ta": [2.5], "Ru": [2.56, 2.6, 2.63, 2.64, 2.64, 2.64, 2.71, 2.73, 2.79]}, "next_atom_beyond_those_A": 3.45, "Voronoi_volume_A3": 14.2}, "nearest_atom_to_that_site_now_A": 2.31, "Sn_to_that_A": 2.57, "over_the_lowest_form_eV": {"r²SCAN": 0.0}}, {"form": "B", "Sn": {"height_A": -1.21, "neighbours_A": {"Ru": [2.6, 2.64, 2.72, 2.74, 2.75, 2.85, 2.97, 3.04], "Ta": [2.68, 3.05]}, "next_atom_beyond_those_A": 3.47, "Voronoi_volume_A3": 17.2, "from_the_nearest_Ru_site_A": 0.43, "Bader_charge_e": 0.25}, "emptiest_Ru_site_before_it_was_emptied": {"height_A": -1.25, "neighbours_A": {"Ta": [2.5], "Ru": [2.56, 2.6, 2.63, 2.64, 2.64, 2.64, 2.71, 2.73, 2.79]}, "next_atom_beyond_those_A": 3.45, "Voronoi_volume_A3": 14.2}, "nearest_atom_to_that_site_now_A": 2.21, "Sn_to_that_A": 2.21, "over_the_lowest_form_eV": {"r²SCAN": 0.02}}, {"form": "C", "Sn": {"height_A": -1.17, "neighbours_A": {"Ru": [2.63, 2.65, 2.68, 2.71, 2.75, 2.79, 2.83, 2.97], "Ta": [2.85, 2.86, 3.04]}, "next_atom_beyond_those_A": 3.66, "Voronoi_volume_A3": 16.4, "from_the_nearest_Ru_site_A": 0.15, "Bader_charge_e": 0.22}, "emptiest_Ru_site_before_it_was_emptied": {"height_A": -1.16, "neighbours_A": {"Ta": [2.52, 3.14, 3.21], "Ru": [2.62, 2.62, 2.63, 2.63, 2.67, 2.69, 2.74, 2.76, 2.79]}, "next_atom_beyond_those_A": 3.67, "Voronoi_volume_A3": 14.3}, "nearest_atom_to_that_site_now_A": 2.3, "Sn_to_that_A": 2.61, "over_the_lowest_form_eV": {"r²SCAN": 0.73}}, {"form": "D", "Sn": {"height_A": -1.21, "neighbours_A": {"Ru": [2.64, 2.66, 2.67, 2.69, 2.69, 2.75, 2.8, 3.05], "Ta": [2.7, 3.18, 3.19]}, "next_atom_beyond_those_A": 3.58, "Voronoi_volume_A3": 16.5, "from_the_nearest_Ru_site_A": 0.09, "Bader_charge_e": 0.26}, "emptiest_Ru_site_before_it_was_emptied": {"height_A": -1.11, "neighbours_A": {"Ru": [2.63, 2.63, 2.65, 2.65, 2.65, 2.67, 2.69, 2.74, 2.85], "Ta": [2.74, 2.75, 3.14]}, "next_atom_beyond_those_A": 3.76, "Voronoi_volume_A3": 14.3}, "nearest_atom_to_that_site_now_A": 2.47, "Sn_to_that_A": 2.74, "over_the_lowest_form_eV": {"r²SCAN": 1.25}}, {"form": "E", "Sn": {"height_A": -1.24, "neighbours_A": {"Ru": [2.63, 2.63, 2.67, 2.71, 2.73, 2.75, 2.81, 2.87], "Ta": [2.68]}, "next_atom_beyond_those_A": 3.19, "Voronoi_volume_A3": 16.5, "from_the_nearest_Ru_site_A": 0.13, "Bader_charge_e": 0.26}, "emptiest_Ru_site_before_it_was_emptied": {"height_A": -1.11, "neighbours_A": {"Ta": [2.61, 2.86, 3.22], "Ru": [2.63, 2.65, 2.68, 2.69, 2.69, 2.73, 2.75, 2.76, 2.76]}, "next_atom_beyond_those_A": 3.71, "Voronoi_volume_A3": 14.5}, "nearest_atom_to_that_site_now_A": 2.46, "Sn_to_that_A": 2.71, "over_the_lowest_form_eV": {"r²SCAN": 1.27}}], "lowest_form_over_the_lowest_state_of_Sn_here_eV": {"r²SCAN": 1.12, "PBEsol": 1.25, "RPBE": 1.09}, "main_hops": [{"hop": 1, "between_forms": ["C", "D"], "atoms_that_move_A": [["Sn", 2.62]], "Sn_at_the_top": {"height_A": -1.16, "neighbours_A": {"Ru": [2.47, 2.52, 2.53], "Ta": [2.64]}, "next_atom_beyond_those_A": 2.94, "Voronoi_volume_A3": 18.1, "Bader_charge_e": 0.29}, "top_over_its_two_ends_eV": {"r²SCAN": [1.32, 0.8]}, "top_over_the_lowest_form_eV": {"r²SCAN": 2.05}}, {"hop": 2, "between_forms": ["one that isn't listed", "one that isn't listed"], "atoms_that_move_A": [["Ru", 2.68], ["Ru", 2.32]], "Ru_at_the_top": {"height_A": -0.97, "neighbours_A": {"Ru": [2.41, 2.48, 2.63, 2.89, 2.96], "Ta": [2.57, 2.75], "Sn": [2.6]}, "next_atom_beyond_those_A": 3.08, "Voronoi_volume_A3": 16.0, "Bader_charge_e": -0.5}, "top_over_the_lowest_form_eV": {"r²SCAN": 2.49}}, {"hop": 3, "between_forms": ["E", "D"], "atoms_that_move_A": [["Ru", 2.46]], "Ru_at_the_top": {"height_A": -0.9, "neighbours_A": {"Ru": [2.58, 2.62], "Ta": [2.59, 2.62], "Sn": [2.67]}, "next_atom_beyond_those_A": 2.94, "Voronoi_volume_A3": 18.2, "Bader_charge_e": -0.57}, "top_over_its_two_ends_eV": {"r²SCAN": [1.26, 1.27]}, "top_over_the_lowest_form_eV": {"r²SCAN": 2.53}}, {"hop": 4, "between_forms": ["one that isn't listed", "one that isn't listed"], "atoms_that_move_A": [["Ru", 2.19]], "Ru_at_the_top": {"height_A": -0.89, "neighbours_A": {"Ta": [2.52, 2.63, 2.89], "Ru": [2.55, 2.58, 2.63, 3.05, 3.1]}, "next_atom_beyond_those_A": 3.38, "Voronoi_volume_A3": 18.0, "Bader_charge_e": -0.49}, "top_over_the_lowest_form_eV": {"r²SCAN": 2.57}}], "lowest_route_along_[2-1-10]": {"hops_in_a_repeat": 19, "repeat_A": {"[2-1-10]": 5.41, "[01-10]": 9.37}, "highest_hop": 4, "migration_barrier_eV": {"r²SCAN": 2.57, "PBEsol": 2.66, "RPBE": 2.38}}, "lowest_route_along_[01-10]": {"hops_in_a_repeat": 19, "repeat_A": {"[2-1-10]": 5.41, "[01-10]": 9.37}, "highest_hop": 4, "migration_barrier_eV": {"r²SCAN": 2.57, "PBEsol": 2.66, "RPBE": 2.38}}}, {"defect": "Sn as an interstitial, or on a site beside an interstitial Ru atom", "not_calculated": "The learned potential put this defect's forms, and any routes that it found, over 1 eV above another's."}], "result": {"in the perfect crystal": {"carried_in_r²SCAN_by": "Sn in place of Ru, with one Ru vacancy", "activation_energy_eV": {"r²SCAN": 4.78, "PBEsol": 5.06, "RPBE": 4.45}}, "along [2-1-10]": {"carried_in_r²SCAN_by": "Sn in place of Ru, with one Ru vacancy", "activation_energy_eV": {"r²SCAN": 3.69, "PBEsol": 3.9, "RPBE": 3.47}}, "along [01-10]": {"carried_in_r²SCAN_by": "Sn in place of Ru, with one Ru vacancy", "activation_energy_eV": {"r²SCAN": 3.69, "PBEsol": 3.9, "RPBE": 3.47}}, "segregation_energy_eV_negative_if_bound": {"r²SCAN": -0.46, "PBEsol": -0.51, "RPBE": -0.43}, "easiest_top_over_the_lowest_state_in_the_perfect_crystal_eV": {"r²SCAN": 3.23, "PBEsol": 3.4, "RPBE": 3.04}, "easiest_direction_less_the_perfect_crystal_eV": {"r²SCAN": -1.09, "PBEsol": -1.16, "RPBE": -0.98}, "agreement": "The methods agree on the sign. In r²SCAN, PBEsol and RPBE the activation energy is lower along the interface. They span 0.18 eV, or 16% of the largest.", "with_the_segregation_energy_counted": {"about": "That difference plus the segregation energy is the change in the activation energy of the flux of Sn, while it's dilute and in equilibrium with the perfect crystal. A strongly bound one soon fills its sites, and then gains less.", "easiest_direction_less_the_perfect_crystal_eV": {"r²SCAN": -1.55, "PBEsol": -1.66, "RPBE": -1.41}, "agreement": "The methods agree on the sign. In r²SCAN, PBEsol and RPBE that flux has a lower activation energy along the interface. They span 0.25 eV, or 15% of the largest."}, "log10_rates": {"about": "The common logarithm of (kT/h) exp(−E/kT), per second, with that activation energy as E. The prefactor is assumed, and entropies and correlation are left out, so it may be off by a few powers of ten.", "at_100_C": {"easiest direction": {"r²SCAN": -36.9, "PBEsol": -39.8, "RPBE": -34.0, "spread": 5.8}, "perfect crystal": {"r²SCAN": -51.7, "PBEsol": -55.4, "RPBE": -47.2, "spread": 8.2}}, "at_400_C": {"easiest direction": {"r²SCAN": -14.5, "PBEsol": -16.1, "RPBE": -12.8, "spread": 3.3}, "perfect crystal": {"r²SCAN": -22.6, "PBEsol": -24.7, "RPBE": -20.2, "spread": 4.5}}}}, "structures": {"of": "Sn in place of Ru, with one Ru vacancy, at the interface, relaxed in r²SCAN", "cell_A": [[10.8172, 0.0, 0.0], [-5.4086, 9.368, 0.0], [-5.4086, 3.1227, 23.8692]], "interface_at_z_A": 11.93, "symbols": "N N N N N N N N N N N N N Ta Ta Ta Ta Ta Ta Ta Ta Ta Ta Ta Ta Ta Ru Ru Ru Ru Ru Ru Ru Ru Ru Ru Ru Ru Ru Ru Ru Ru Ta Ta Ta Ta Ta Ta Ta Ta Ta Ta Ta Ta Ta N N N N N N N N N N N N N Ta Ta Ta Ta Ta Ta Ta Ta Ta Ta Ta Ta Ta N N N N N N N N N N N N N Ta Ta Ta Ta Ta Ta Ta Ta Ta Ta Ta Ta Ta Ru Ru Ru Ru Ru Ru Ru Ru Ru Ru Ru Ru Ru Ru Ru Ru Ru Ru Ru Ru Ru Ru Ru Ru Ru Ru Ru Ru Ru Ru Ru Ru Ru Ru Ru Ru Ru Ru Ru Ru Ru Ru Ru Ru Ru Ru Ru Ru Ru Ru Ru Ru Ru Ru Ru Ru Ru Ru Ru Ru Ru Ru Ru Ru Ru Ru Ru Ru Ru Ru Ru Ru Ru Ru Ru Ru Ru Ru Sn", "lowest_form_A": [[-4.16, 4.31, 20.25], [-6.24, 6.51, 20.22], [3.75, 3.62, 20.25], [2.49, 8.67, 20.22], [1.67, 5.8, 20.26], [0.85, 2.87, 20.22], [0.4, 10.81, 20.25], [-0.45, 7.92, 20.26], [-1.23, 5.02, 20.26], [-7.48, 11.51, 20.22], [-2.53, 10.08, 20.22], [-3.35, 7.19, 20.22], [-5.41, 9.37, 20.2], [-2.44, 3.79, 21.71], [-4.62, 5.99, 21.71], [5.4, 3.12, 21.71], [-6.66, 8.22, 21.67], [3.34, 5.36, 21.71], [-2.89, 11.74, 21.71], [-8.73, 10.37, 21.71], [1.23, 7.56, 21.71], [0.52, 4.52, 21.71], [-5.78, 11.02, 21.67], [-0.91, 9.58, 21.71], [-1.76, 6.65, 21.71], [-3.8, 8.86, 21.67], [-4.06, 8.63, 0.07], [-0.05, 1.54, 0.07], [-1.35, 3.87, 0.1], [-2.65, 6.15, 0.1], [-1.39, 8.6, 0.1], [2.66, 1.69, 0.11], [1.4, 4.0, 0.1], [-0.0, 6.24, 0.09], [1.24, 8.59, 0.1], [5.3, 1.58, 0.25], [4.12, 3.98, 0.25], [2.72, 6.27, 0.1], [4.09, 8.56, 0.07], [8.02, 1.46, 0.11], [6.79, 3.8, 0.25], [5.54, 6.21, 0.11], [-2.45, 3.75, 13.08], [-4.58, 5.94, 13.08], [5.41, 3.08, 13.1], [-6.65, 8.22, 13.14], [3.38, 5.31, 13.13], [2.53, 2.31, 13.07], [2.07, 10.3, 13.07], [1.22, 7.42, 12.93], [0.52, 4.44, 13.09], [-5.78, 10.99, 13.09], [-0.91, 9.51, 13.05], [-1.72, 6.58, 13.07], [-3.78, 8.82, 13.11], [-4.15, 4.27, 14.54], [4.6, 6.48, 14.58], [3.75, 3.57, 14.54], [2.48, 8.62, 14.51], [1.68, 5.73, 14.52], [0.86, 2.82, 14.57], [0.39, 10.76, 14.53], [-0.41, 7.85, 14.48], [-1.22, 4.97, 14.54], [-2.06, 2.11, 14.56], [-2.51, 10.03, 14.56], [-3.33, 7.15, 14.57], [-5.4, 9.34, 14.58], [-2.49, 3.8, 15.96], [-4.57, 5.97, 15.96], [5.41, 3.09, 15.96], [-6.66, 8.14, 15.97], [3.34, 5.26, 15.97], [2.5, 2.37, 15.96], [2.07, 10.29, 15.95], [1.24, 7.41, 15.91], [0.43, 4.53, 15.96], [-5.82, 11.02, 15.96], [-0.84, 9.57, 15.94], [-1.66, 6.68, 15.95], [-3.74, 8.85, 15.97], [-4.16, 4.29, 17.4], [-6.24, 6.46, 17.4], [3.75, 3.58, 17.4], [2.48, 8.62, 17.38], [1.66, 5.75, 17.39], [0.84, 2.86, 17.39], [0.41, 10.78, 17.39], [-0.41, 7.9, 17.38], [-1.24, 5.02, 17.39], [-7.49, 11.5, 17.39], [-2.49, 10.06, 17.39], [-3.32, 7.17, 17.39], [-5.41, 9.34, 17.39], [-2.49, 3.82, 18.83], [-4.57, 5.99, 18.83], [5.41, 3.11, 18.83], [-6.66, 8.16, 18.82], [3.33, 5.28, 18.83], [-2.91, 11.76, 18.83], [-8.75, 10.31, 18.82], [1.24, 7.44, 18.82], [0.42, 4.56, 18.83], [-5.82, 11.04, 18.82], [-0.84, 9.59, 18.82], [-1.66, 6.7, 18.83], [-3.75, 8.87, 18.82], [-5.42, 9.39, 2.24], [-1.38, 2.33, 2.25], [-2.7, 4.68, 2.27], [-4.05, 7.07, 2.26], [-2.73, 9.43, 2.26], [1.31, 2.37, 2.26], [-0.01, 4.7, 2.22], [-1.37, 7.05, 2.22], [-0.03, 9.38, 2.27], [4.01, 2.39, 2.33], [2.7, 4.72, 2.27], [1.35, 7.04, 2.23], [2.7, 9.36, 2.26], [6.74, 2.32, 2.33], [5.44, 4.72, 2.32], [4.09, 7.04, 2.26], [4.05, 8.62, 4.39], [8.1, 1.58, 4.38], [6.76, 3.93, 4.41], [5.42, 6.29, 4.38], [-4.06, 8.63, 4.38], [-0.02, 1.6, 4.37], [-1.36, 3.93, 4.36], [-2.71, 6.28, 4.36], [-1.37, 8.63, 4.39], [2.67, 1.61, 4.39], [1.33, 3.94, 4.38], [-0.02, 6.28, 4.34], [1.34, 8.62, 4.36], [5.38, 1.6, 4.41], [4.05, 3.95, 4.41], [2.7, 6.29, 4.37], [2.68, 9.42, 6.53], [6.75, 2.4, 6.55], [5.39, 4.74, 6.53], [4.04, 7.06, 6.53], [-5.41, 9.43, 6.52], [-1.38, 2.39, 6.53], [-2.72, 4.75, 6.53], [-4.05, 7.1, 6.53], [-2.72, 9.44, 6.55], [1.32, 2.4, 6.55], [-0.03, 4.74, 6.51], [-1.36, 7.09, 6.53], [-0.0, 9.43, 6.53], [4.03, 2.41, 6.56], [2.68, 4.72, 6.51], [1.33, 7.08, 6.49], [4.06, 8.65, 8.59], [8.1, 1.61, 8.65], [6.74, 3.98, 8.66], [5.45, 6.32, 8.61], [-4.07, 8.67, 8.67], [-0.04, 1.61, 8.65], [-1.4, 3.96, 8.65], [-2.71, 6.35, 8.64], [-1.35, 8.71, 8.64], [2.66, 1.66, 8.66], [1.28, 3.98, 8.66], [0.02, 6.35, 8.61], [1.36, 8.6, 8.62], [5.4, 1.65, 8.66], [4.02, 3.99, 8.69], [2.63, 6.27, 8.57], [2.68, 9.37, 10.8], [6.74, 2.45, 10.81], [5.43, 4.66, 10.85], [-5.38, 9.44, 10.86], [-1.45, 2.4, 10.81], [-2.78, 4.8, 10.77], [-3.87, 7.18, 10.9], [-2.7, 9.55, 10.82], [1.19, 2.45, 10.83], [-0.14, 4.88, 10.73], [-1.2, 7.24, 10.72], [0.11, 9.45, 10.74], [4.08, 2.44, 10.81], [2.58, 4.61, 10.87], [3.94, 6.96, 10.76]], "top_of_the_easiest_route_A": [[-4.16, 4.31, 20.25], [-6.24, 6.51, 20.22], [3.75, 3.62, 20.25], [2.49, 8.67, 20.22], [1.67, 5.8, 20.26], [0.85, 2.87, 20.22], [0.4, 10.81, 20.25], [-0.45, 7.92, 20.26], [-1.23, 5.02, 20.26], [-7.48, 11.51, 20.22], [-2.53, 10.08, 20.22], [-3.35, 7.19, 20.22], [-5.41, 9.37, 20.2], [-2.44, 3.79, 21.71], [-4.62, 5.99, 21.71], [5.4, 3.12, 21.71], [-6.66, 8.22, 21.67], [3.34, 5.36, 21.71], [-2.89, 11.74, 21.71], [-8.73, 10.37, 21.71], [1.23, 7.56, 21.71], [0.52, 4.52, 21.71], [-5.78, 11.02, 21.67], [-0.91, 9.58, 21.71], [-1.76, 6.65, 21.71], [-3.8, 8.86, 21.67], [-4.06, 8.63, 0.07], [-0.05, 1.54, 0.07], [-1.35, 3.87, 0.1], [-2.65, 6.15, 0.1], [-1.39, 8.6, 0.1], [2.66, 1.69, 0.11], [1.4, 4.0, 0.1], [-0.0, 6.24, 0.09], [1.24, 8.59, 0.1], [5.3, 1.58, 0.25], [4.12, 3.98, 0.25], [2.72, 6.27, 0.1], [4.09, 8.56, 0.07], [8.02, 1.46, 0.11], [6.79, 3.8, 0.25], [5.54, 6.21, 0.11], [-2.5, 3.76, 13.1], [-4.6, 5.91, 13.08], [5.32, 3.1, 13.11], [-6.66, 8.03, 12.95], [3.24, 5.27, 13.13], [2.45, 2.29, 13.08], [2.03, 10.26, 13.11], [1.14, 7.49, 13.07], [0.45, 4.43, 13.08], [-5.81, 10.93, 13.07], [-0.94, 9.53, 13.09], [-1.76, 6.61, 13.09], [-3.8, 8.79, 13.09], [-4.18, 4.26, 14.57], [4.55, 6.44, 14.56], [3.71, 3.57, 14.56], [2.46, 8.61, 14.52], [1.61, 5.73, 14.54], [0.81, 2.8, 14.56], [0.34, 10.77, 14.54], [-0.49, 7.87, 14.55], [-1.27, 4.96, 14.53], [-2.1, 2.08, 14.55], [-2.55, 10.03, 14.57], [-3.37, 7.15, 14.57], [-5.45, 9.28, 14.53], [-2.52, 3.79, 15.96], [-4.6, 5.96, 15.96], [5.38, 3.08, 15.97], [-6.69, 8.12, 15.92], [3.3, 5.25, 15.97], [2.47, 2.36, 15.96], [2.04, 10.29, 15.96], [1.21, 7.41, 15.95], [0.39, 4.52, 15.96], [-5.85, 10.99, 15.95], [-0.87, 9.57, 15.96], [-1.7, 6.68, 15.96], [-3.78, 8.84, 15.96], [-4.18, 4.29, 17.4], [-6.26, 6.46, 17.39], [3.72, 3.58, 17.4], [2.47, 8.62, 17.38], [1.64, 5.74, 17.4], [0.81, 2.86, 17.39], [0.39, 10.78, 17.4], [-0.44, 7.9, 17.4], [-1.26, 5.01, 17.4], [-7.51, 11.5, 17.39], [-2.52, 10.06, 17.39], [-3.35, 7.17, 17.4], [-5.44, 9.33, 17.38], [-2.5, 3.82, 18.83], [-4.59, 5.98, 18.83], [5.4, 3.11, 18.84], [-6.67, 8.15, 18.81], [3.32, 5.28, 18.83], [-2.92, 11.76, 18.83], [-8.76, 10.31, 18.82], [1.23, 7.44, 18.83], [0.41, 4.55, 18.83], [-5.83, 11.03, 18.81], [-0.86, 9.59, 18.83], [-1.68, 6.7, 18.84], [-3.76, 8.87, 18.81], [-5.4, 9.39, 2.23], [-1.37, 2.33, 2.25], [-2.68, 4.69, 2.26], [-4.02, 7.07, 2.25], [-2.71, 9.43, 2.25], [1.33, 2.38, 2.26], [0.01, 4.7, 2.22], [-1.34, 7.05, 2.22], [-0.01, 9.39, 2.27], [4.04, 2.4, 2.32], [2.73, 4.73, 2.27], [1.37, 7.05, 2.22], [2.72, 9.36, 2.26], [6.76, 2.32, 2.33], [5.46, 4.73, 2.33], [4.11, 7.04, 2.26], [4.09, 8.62, 4.36], [8.14, 1.58, 4.38], [6.8, 3.94, 4.4], [5.45, 6.31, 4.38], [-4.03, 8.65, 4.37], [0.02, 1.6, 4.36], [-1.32, 3.94, 4.36], [-2.66, 6.3, 4.36], [-1.33, 8.64, 4.37], [2.71, 1.62, 4.38], [1.37, 3.96, 4.36], [0.02, 6.29, 4.35], [1.38, 8.62, 4.38], [5.42, 1.6, 4.42], [4.08, 3.96, 4.42], [2.73, 6.29, 4.38], [2.75, 9.41, 6.53], [6.8, 2.41, 6.54], [5.44, 4.77, 6.53], [4.12, 7.09, 6.53], [-5.37, 9.43, 6.53], [-1.32, 2.41, 6.51], [-2.66, 4.77, 6.5], [-4.0, 7.12, 6.5], [-2.66, 9.46, 6.54], [1.37, 2.41, 6.53], [0.02, 4.75, 6.52], [-1.31, 7.12, 6.52], [0.06, 9.43, 6.53], [4.08, 2.42, 6.55], [2.74, 4.74, 6.54], [1.42, 7.09, 6.52], [4.12, 8.62, 8.62], [8.18, 1.6, 8.61], [6.81, 4.06, 8.56], [5.5, 6.36, 8.63], [-3.99, 8.7, 8.66], [0.01, 1.63, 8.63], [-1.35, 3.99, 8.63], [-2.64, 6.37, 8.64], [-1.29, 8.73, 8.63], [2.72, 1.67, 8.64], [1.34, 3.97, 8.62], [0.06, 6.35, 8.58], [1.46, 8.65, 8.67], [5.44, 1.66, 8.62], [4.13, 4.02, 8.74], [2.82, 6.29, 8.62], [2.83, 9.29, 10.94], [4.72, 5.93, 11.05], [-5.37, 9.41, 10.8], [-1.33, 2.47, 10.84], [-2.65, 4.92, 10.82], [-3.83, 7.25, 10.85], [-2.58, 9.59, 10.85], [1.25, 2.41, 10.78], [-0.09, 4.86, 10.68], [-1.13, 7.24, 10.73], [0.15, 9.45, 10.78], [4.11, 2.48, 10.9], [2.55, 4.61, 10.81], [1.54, 6.99, 10.67], [6.81, 2.57, 10.77]]}, "notes_on_the_results": {"doubts": ["For Sn in place of Ru, with one Ru vacancy, at the interface: the host can rebuild around it into a structure that is 0.28 eV lower in r²SCAN, at the relaxations' settings. That was set aside, so its forms here are only metastable, and a route through rebuilt ones might have a lower top."]}, "run_times": ["search for forms and paths on the learned potential PET-MAD, 19 runs (95 to 187 atoms): 2 to 2,326 s each on 8 vCPUs (AMD EPYC, Intel Xeon).", "search for forms and paths on the learned potential PET-MAD, 2 runs (186 to 188 atoms): 2,978 to 7,439 s each on 16 vCPUs (Intel Xeon).", "force constants on the learned potential PET-MAD, from which DFT's optimiser starts, 12 runs (186 to 187 atoms): 67 to 335 s each on 8 vCPUs (AMD EPYC, Intel Xeon).", "r²SCAN relaxations of forms, paths and saddles in the DFT code, 16 runs (186 to 187 atoms): 15 to 216 s each on one H100.", "r²SCAN single point, with a search for lower electronic states, in the DFT code, 11 runs (186 to 187 atoms): 91 to 133 s each on one H100.", "PBEsol stresses of the perfect crystal, for its lattice, in the DFT code (2 atoms): 13 s on 16 vCPUs (AMD EPYC).", "PBEsol single point, with a search for lower electronic states, in the DFT code, 6 runs (186 to 187 atoms): 46 to 57 s each on one H100.", "RPBE stresses of the perfect crystal, for its lattice, in the DFT code (2 atoms): 13 s on 16 vCPUs (AMD EPYC).", "RPBE single point, with a search for lower electronic states, in the DFT code, 6 runs (186 to 187 atoms): 48 to 61 s each on one H100.", "r²SCAN single point, with a search for lower electronic states, in the DFT code (187 atoms): 1,473 s on 16 vCPUs (AMD EPYC).", "PBEsol single point, with a search for lower electronic states, in the DFT code (187 atoms): 732 s on 16 vCPUs (AMD EPYC).", "RPBE single point, with a search for lower electronic states, in the DFT code (187 atoms): 867 s on 16 vCPUs (AMD EPYC).", "r²SCAN relaxations of forms, paths and saddles in the DFT code, 7 runs (95 to 96 atoms): 171 to 936 s each on 8 vCPUs (AMD EPYC, AMD EPYC 9755, Intel Xeon 6975P-C).", "r²SCAN single point, with a search for lower electronic states, in the DFT code, 7 runs (95 to 96 atoms): 584 to 1,461 s each on 8 vCPUs (AMD EPYC, AMD EPYC 9755, Intel Xeon).", "PBEsol single point, with a search for lower electronic states, in the DFT code, 5 runs (95 to 96 atoms): 355 to 788 s each on 8 vCPUs (AMD EPYC, AMD EPYC 9755, Intel Xeon).", "RPBE single point, with a search for lower electronic states, in the DFT code, 5 runs (95 to 96 atoms): 338 to 869 s each on 8 vCPUs (AMD EPYC, AMD EPYC 9755, Intel Xeon)."]}